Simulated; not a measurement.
{"formula": "Sr2AgAu7", "space_group": "P-4m2", "property": "electric field gradients and quadrupole couplings", "method": {"name": "r²SCAN", "program": "dft", "known_error": "These runs use's own PAW data, which differ from the ground state's."}, "notes": ["The gradients are for atoms at rest. Vzz is the tensor's principal value of largest size. A coupling is the size of eQVzz/h, for the isotope's tabulated quadrupole moment Q (Stone, IAEA, INDC(NDS)-0833, 2021). A site's number counts its element's sites in the structure's order.", "Spin–orbit coupling is left out, which can move the gradients at and beside Au. In our tests it moved some heavy elements' by next to nothing, and Bi's in Bi₂Se₃ by over half."], "caution": "Some of these results are doubtful; see the notes after them.", "values": {"sites": {"Sr": {"Vzz_1e21_V_per_m2": 4.07, "asymmetry": 0.18, "isotope": "87Sr", "quadrupole_coupling_size_MHz": 30.0, "highest_NQR_line_MHz": 5.0}, "Ag": {"Vzz_1e21_V_per_m2": 6.04, "asymmetry": 0.0}, "Au1": {"Vzz_1e21_V_per_m2": 7.79, "asymmetry": 0.0, "Vzz_axis": "along c", "isotope": "197Au", "quadrupole_coupling_size_MHz": 103, "highest_NQR_line_MHz": 51.5}, "Au2": {"Vzz_1e21_V_per_m2": 10.5, "asymmetry": 0.0, "Vzz_axis": "along c", "isotope": "197Au", "quadrupole_coupling_size_MHz": 139, "highest_NQR_line_MHz": 69.6}, "Au3": {"Vzz_1e21_V_per_m2": 11.6, "asymmetry": 0.0, "Vzz_axis": "along c", "isotope": "197Au", "quadrupole_coupling_size_MHz": 154, "highest_NQR_line_MHz": 77.0}, "Au4": {"Vzz_1e21_V_per_m2": -29.2, "asymmetry": 0.04, "Vzz_axis": "along c (towards a neighbouring Au)", "isotope": "197Au", "quadrupole_coupling_size_MHz": 386, "highest_NQR_line_MHz": 193}, "Au5": {"Vzz_1e21_V_per_m2": -31.4, "asymmetry": 0.38, "Vzz_axis": "along c (towards a neighbouring Au)", "isotope": "197Au", "quadrupole_coupling_size_MHz": 415, "highest_NQR_line_MHz": 212}}}, "structure": {"cell": {"a": 4.217, "c": 12.7}, "sites": [["Sr", "2g", 0, 0.5, 0.2546], ["Ag", "1a", 0, 0, 0], ["Au", "1b", 0.5, 0.5, 0], ["Au", "1c", 0.5, 0.5, 0.5], ["Au", "1d", 0, 0, 0.5], ["Au", "2g", 0, 0.5, 0.6455], ["Au", "2g", 0, 0.5, 0.8549]], "relaxed_in": "r²SCAN", "starting_structure": "a calculated one from the Alexandria database"}, "ground_state": {"method": "r²SCAN", "program": "dft", "energy_above_hull_meV_per_atom": 51, "magnetic_order": "none"}, "notes_on_the_results": {"notes": ["By Löwdin's projections in the DFT code, Au3's d orbitals hold 9.77 electrons, and dxy + dx²−y² − (dxz + dyz)/2 − dz² is +0.01, with z along the axis of Vzz; Au4's d orbitals hold 9.72 electrons, and dxy + dx²−y² − (dxz + dyz)/2 − dz² is +0.03, with z along the axis of Vzz; Au5's d orbitals hold 9.74 electrons, and dxy + dx²−y² − (dxz + dyz)/2 − dz² is +0.03, with z along the axis of Vzz. These counts move charge from anions to cations, so they compare only between sites with like neighbours, and to about 0.03 electron. A positive imbalance makes Vzz more positive, but uneven p orbitals, which aren't counted, often outweigh it.", "The gradient at Au1, Au2, Au3, Au4 and Au5 is less sure than the known error says. Those of linear gold(I) were 11 to 38% too small, and those of square-planar gold(III) up to 1.9 mm/s off, most of all where the measured one is near zero.", "At Sr and Ag, a coarser mesh of k-points may change the gradient by up to a quarter, or by 0.04 × 10²¹ V/m² where it is small."]}, "run_times": {"this_property": ["r²SCAN single point with electric field gradients (10 atoms, 1,800 k-points): 2.1 min on 4 vCPUs (Intel Xeon).", "r²SCAN single point with electric field gradients on a coarser k-mesh as a check (10 atoms, 864 k-points): 64 s on 4 vCPUs (Intel Xeon).", "r²SCAN single point (10 atoms, 392 k-points): 54 s on 4 vCPUs (AMD EPYC).", "Together these used 16 vCPU-minutes."]}}